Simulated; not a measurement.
{"formula": "Cu2MoS4", "space_group": "P-42m", "property": "point defect", "of": {"defect": "V on Cu's site"}, "method": {"name": "HSE06 supercell at one k-point, with the atoms held where r²SCAN+rVV10 left them after a search in PBEsol, and corrected for its size", "program": "VASP 6.6.1, with our DFT code for the band gap and the permittivities, and pydefect 0.10.1 for the correction", "known_error": "Twelve levels of V to Ni in five semiconductors, none an oxide or halide, lay 0.2 eV too near the valence band on average and up to 0.75."}, "notes": ["Charges from +4 to −2 were calculated, in a supercell of 56 atoms whose images lie 10.7 Å apart. There, at one mean-value k-point, away from Γ, VASP relaxed 38 defect structures with PBEsol, and then, with r²SCAN+rVV10, the best at each charge that the defect held. A relaxation stops, often at its first step in the second functional, once it is predicted to gain under 4 meV more in the first or 8 meV in the second, and that gain is counted. One that runs out of steps may have up to 50 meV left. The size correction (after Kumagai and Oba) uses a static permittivity of 5.0 to 7.7 by axis.", "Where V has a partly filled d or f shell, its levels are less sure, since its structures and spins come from semilocal functionals, and a hybrid too can misplace such a shell.", "Only the nearest neighbours are listed, so longer bonds may be left out.", "The remaining notes are on the crystal's structure and ground state.", "r²SCAN+rVV10 puts Cu's and Ag's filled d levels too high, so such a compound's gap is typically 0.6 to 1.1 eV too narrow, and can close."], "structure": {"cell": {"a": 5.36, "c": 5.166}, "sites": [["Cu", "2e", 0.5, 0, 0], ["Mo", "1a", 0, 0, 0], ["S", "4n", 0.2404, 0.2404, 0.2494]], "relaxed_in": "r²SCAN+rVV10", "starting_structure": "a calculated one from the Alexandria database"}, "values": {"host_band_gap_eV": 1.83, "stable_charges": [1, 0], "transition_levels": [{"charges": "+1/0", "above_valence_band_eV": 0.23, "below_conduction_band_eV": 1.6}]}, "ground_state": {"method": "r²SCAN+rVV10", "program": "our DFT code", "energy_above_hull_meV_per_atom": 75, "magnetic_order": "none"}, "notes_on_the_results": {"notes": ["VASP then ran HSE06 on six of the defect's structures and on the perfect cell, with the atoms held. Those are the states that were stable in r²SCAN or might become so, with any other spin that lay lowest in PBEsol but that neither of the two could hold, and the hybrid hasn't tested any other charge. The valence-band top is the perfect cell's highest level, moved by r²SCAN's step from its k-point to the true top, and the gap of 1.8 eV is HSE06's by our DFT code.", "As the Fermi level rises through the gap, the defect's charge goes from +1 to 0. (+1/0) lies 0.23 eV above the valence-band top and 1.60 eV below the conduction-band bottom. No negative state was found to be stable in the gap (though the crossing (0/−1) lies only 0.02 eV inside the conduction band).", "Counting from the valence-band top, the study from r²SCAN+rVV10's energies, in the same gap, has (+1/0) at 0.48 eV; (0/−1) at 1.81 eV.", "At a charge of +1, with one unpaired electron and 64% of the atoms' spin on one V and one Mo, it has 4 S at 2.25 Å and 2 Mo at 2.72 Å, where Cu had 4 S at 2.29 Å and 2 Mo at 2.68 Å. At a charge of 0, it has 4 S at 2.23 Å and 2 Mo at 2.72 Å, where Cu had 4 S at 2.29 Å and 2 Mo at 2.68 Å.", "In HSE06 some of the charge is in a band at a charge of −2, so that state is left out.", "The remaining notes are on the crystal's structure and ground state.", "Another structure of this formula, one built by analogy with a form of Cu₂WS₄, in space group I-42m, lies 7 meV per atom below the crystal."]}, "run_times": {"this_property": ["Our DFT code, r²SCAN single point, 2 runs (7 atoms): 6 s (54 k-points) and 12 s (250 k-points) on 4 vCPUs (AMD EPYC).", "Our DFT code, r²SCAN single point with band energies, 2 runs (7 atoms, 54 k-points): 8 s (bands at 62 k-points) and 10 s (bands at 24 k-points) on 4 vCPUs (AMD EPYC).", "Our DFT code, HSE06 single point with band energies (7 atoms, 108 k-points, bands at 7 k-points): 61 s on 16 vCPUs (AMD EPYC).", "Our DFT code, r²SCAN single point with band energies (7 atoms, 128 k-points, bands at 4 k-points): 7 s on 4 vCPUs (Intel Xeon).", "Our DFT code, r²SCAN DFPT Γ-point phonons, permittivity and Born charges with their ground state (7 atoms, 96 k-points, further k-points of its own for the field's response): 15 s on 16 vCPUs (AMD EPYC).", "pydefect, finite-size charge corrections, 44 runs: 2 to 4 s each on 4 vCPUs (AMD EPYC), summing to 1.8 min.", "Its runs, timed or not, include those on the perfect crystal, and the semilocal search for the defect's structures."]}}